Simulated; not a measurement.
{"formula": "Gd6WO12", "space_group": "R-3", "property": "magnetic ground state among collinear orders", "method": {"name": "r²SCAN", "program": "dft", "known_error": "On compounds whose moments are Gd's in our tests, it told rightly whether a magnet has a net moment or is an antiferromagnet in 74 of 88, and gave a net moment to 14 of the 68 antiferromagnets."}, "notes": ["The moments are spins alone, and a site's is that within a sphere whose radius is about 0.4 of its atom's shortest bond.", "The values with spin–orbit coupling rest on a further run, with no atom moved and the spins started along c. All the others leave it out.", "In a wide-gap oxide of Ti, V, Nb, Ta, Mo or W, the gap in r²SCAN is typically 0 to 15% below the measured edge of absorption, by our tests.", "With spin–orbit coupling a gap in r²SCAN is usually too narrow, so it needn't be nearer the real one than the gap without."], "caution": "Some of these results are doubtful; see the notes after them.", "values": {"magnetic_order": "antiferromagnetic", "kind_of_order_is_decided_in_this_method": true, "net_moment_μB_per_formula_unit": 0.0, "site_moments_μB": {"Gd": [6.83, -6.83]}, "with_spin_orbit": {"sizes_of_spin_moments_μB": {"Gd": 6.8}}, "without_it_on_the_same_k_points": {"sizes_of_spin_moments_μB": {"Gd": 6.83}}, "list_of_orders": [{"order": "the ground state's order (spins opposed in all of the Gd–Gd pairs at 3.61 Å, 3/5 at 3.65 Å and none at 4.06 Å)", "energy_meV_per_magnetic_atom": -4.7}, {"order": "spins opposed in none of the Gd–Gd pairs at 3.61 Å, all at 3.65 Å and none at 4.06 Å", "energy_meV_per_magnetic_atom": -4.0}, {"order": "spins opposed in 2/3 of the Gd–Gd pairs at 3.61 Å, 3/5 at 3.65 Å and 2/3 at 4.06 Å", "energy_meV_per_magnetic_atom": -3.9}, {"order": "spins opposed in 2/3 of the Gd–Gd pairs at 3.61 Å, 53% at 3.65 Å and 1/3 at 4.06 Å", "energy_meV_per_magnetic_atom": -3.8}, {"order": "parallel spins", "energy_meV_per_magnetic_atom": 0}]}, "structure": {"cell": {"a": 9.896, "c": 9.472}, "sites": [["Gd", "18f", 0.0441, 0.2558, 0.6448], ["W", "3a", 0, 0, 0], ["O", "18f", 0.034, 0.2242, 0.4013], ["O", "18f", 0.0386, 0.1808, 0.8893]], "relaxed_in": "r²SCAN", "starting_structure": "a calculated one from the Materials Project"}, "ground_state": {"method": "r²SCAN", "program": "dft", "energy_above_hull_meV_per_atom": 0}, "notes_on_the_results": {"notes": ["By their coarse meshes of k-points, the list's energies can be several meV off.", "Spins are opposed in all of the Gd–Gd pairs at 3.61 Å and in 3/5 at 3.65 Å.", "This is the lowest state found from 13 collinear starts. The list's distances and energies, per Gd, are from rougher runs with fewer k-points, on the structure relaxed from parallel spins. With the full k-points, and relaxed only where that promised a gain, this state lies 4.7 meV per Gd below parallel spins. The list leaves out further states, from −3.7 up."]}}